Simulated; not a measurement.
{"formula": "Ag2HgSiSe4", "space_group": "I-42m", "property": "surface energy and band edges", "of": {"face": "(1 0 1)", "terminations": ["half a plane of Hg, with Se at 0.86 Å beneath it as cut", "half a plane of Hg, with Se at 0.86 Å beneath it as cut"]}, "method": {"name": "r²SCAN+rVV10 on a slab", "program": "dft"}, "notes": ["The cut leaves half of one plane on each side, and a face that ends in a whole plane can have very different values.", "The cut breaks 5.2 Ag–Se (2.62 Å) and 5.2 Hg–Se (2.70 Å) bonds per nm², for the two new faces together.", "The slab's two sides end in the same planes, but their atoms may lie differently, so its energy and stress are their means, and any pair of numbers has one for each.", "The slab is bare and stoichiometric. A learned potential (PET-OMat) chose its cut and starting positions, from which r²SCAN+rVV10 relaxed it, with its middle held.", "The values leave out spin–orbit coupling.", "The remaining notes are on the crystal's structure and ground state.", "The ground state's two gaps alone don't show whether spin–orbit coupling has inverted the bands.", "r²SCAN+rVV10 puts Cu's and Ag's filled d levels too high, so such a compound's gap is typically 0.6 to 1.1 eV too narrow, and can close."], "caution": "Some of these results are doubtful; see the notes after them.", "values": {"mean_surface_energy_J_per_m2": null, "ionisation_energy_eV": null, "electron_affinity_eV": null}, "structure": {"cell": {"a": 5.823, "c": 11.99}, "sites": [["Ag", "4d", 0, 0.5, 0.25], ["Hg", "2a", 0, 0, 0], ["Si", "2b", 0, 0, 0.5], ["Se", "8i", 0.2201, 0.2201, 0.3835]], "relaxed_in": "r²SCAN+rVV10", "starting_structure": "a calculated one, made by putting other elements into a structure from the Materials Project or the Crystallography Open Database and relaxing it with the learned potential PET-OMat", "slab": {"atoms": 48, "thickness_A": 15.7, "surface_cell": {"a": 7.27, "b": 10.99, "gamma": 103.7}}}, "ground_state": {"method": "r²SCAN+rVV10", "program": "dft", "energy_above_hull_meV_per_atom": 29, "magnetic_order": "none"}, "notes_on_the_results": {"notes": ["More than 3.5 Å below the face, neighbouring atoms move 0.5 Å against each other as the slab relaxes, so it may no longer be a piece of this crystal. So its figures are unreliable, and none is given as a value."], "on_the_method": {"known_error": "None applies, since it gives no value."}}, "run_times": {"this_property": ["The learned potential PET-OMat, first guess at the structure, which DFT may not use (8 atoms): 9 s on 4 vCPUs (AMD EPYC).", "The learned potential PET-OMat, screening and relaxations of candidate slabs, 3 runs (at most 128 atoms): from 74 s (1 face) to 6.5 min (13 faces) on 16 vCPUs, summing to 11 min.", "r²SCAN+rVV10 relaxation in a fixed cell, 6 runs (cell with vacuum): from 32 s (32 atoms, 16 k-points, 5 steps) to 3.3 min (48 atoms, 12 k-points, 11 steps) on 16 vCPUs (AMD EPYC), summing to 11 min.", "r²SCAN+rVV10 single point, 16 runs: from 16 s (32 atoms, 6 k-points, cell with vacuum) to 6.5 min (96 atoms, 25 k-points, cell with vacuum) on 16 vCPUs (AMD EPYC), summing to 23 min.", "r²SCAN+rVV10 single point, 4 runs: from 20 s (8 atoms, 150 k-points) to 49 s (16 atoms, 105 k-points) on 4 vCPUs (AMD EPYC), summing to 2.0 min.", "r²SCAN+rVV10 single point with band energies, 2 runs (cell with vacuum): 46 s (32 atoms, 25 k-points, bands at 28 k-points) and 2.3 min (48 atoms, 15 k-points, bands at 22 k-points) on 16 vCPUs (AMD EPYC).", "r²SCAN+rVV10 single point with band energies, 2 runs (8 atoms, bands at 1 k-point): 9 s (5×5×5 k-mesh) and 10 s (75 k-points) on 4 vCPUs (AMD EPYC).", "HSE06 single point with band energies (8 atoms, 75 k-points, bands at 2 k-points): 50 s on 16 vCPUs (AMD EPYC).", "HSE06 single point, 3 runs: from 35 s (8 atoms, 75 k-points) to 16 min (32 atoms, 6 k-points, cell with vacuum) on 16 vCPUs (AMD EPYC), summing to 22 min.", "Together these used 19 vCPU-hours.", "These runs were for 5 cuts of its faces together."]}}